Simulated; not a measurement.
{"formula": "LiNpClF4", "space_group": "C2/m", "property": "magnetic ground state among collinear orders", "method": {"name": "r²SCAN+U (U = 1 eV on Np)", "program": "dft", "known_error": "Our tests don't give its error for the magnetic order of a compound of Np or Pu, and it can choose the wrong order, or give one to a crystal that really has none."}, "notes": ["The moments are spins alone, and a site's is that within a sphere whose radius is about 0.4 of its atom's shortest bond.", "The values with spin–orbit coupling rest on a further run, with no atom moved and the spins started along c. All the others leave it out. A small change in an actinide's spin doesn't show that the coupling matters little.", "The moments on neptunium are the spins alone, without the orbital moment, which opposes the spin and is usually as large or larger. The real moments on neptunium, and their order, may be quite different, or they may vanish."], "caution": "Some of these results are doubtful; see the notes after them.", "structure": {"cell": {"a": 10.276, "b": 7.101, "c": 6.889, "beta": 107.56}, "sites": [["Li", "4i", 0.1303, 0, 0.2744], ["Np", "4i", 0.2703, 0, 0.8749], ["Cl", "4i", 0.4948, 0, 0.2359], ["F", "4i", 0.0552, 0, 0.8249], ["F", "4i", 0.1983, 0, 0.5519], ["F", "8j", 0.2125, 0.1878, 0.1474]], "relaxed_in": "r²SCAN+U (U = 1 eV on Np)", "starting_structure": "a calculated one from the Alexandria database"}, "values": {"magnetic_order": "ferromagnetic", "kind_of_order_is_decided_in_this_method": false, "net_moment_μB_per_formula_unit": 3.0, "magnetisation_T": 0.29, "site_moments_μB": {"Np": 2.54}, "with_spin_orbit": {"sizes_of_spin_moments_μB": {"Np": 2.41}, "net_spin_moment_μB_per_formula_unit": 2.87}, "without_it_on_the_same_k_points": {"sizes_of_spin_moments_μB": {"Np": 2.54}, "net_spin_moment_μB_per_formula_unit": 3.0}, "list_of_orders": [{"order": "spins opposed in none of the Np–Np pairs at 4.02 Å, all at 4.51 Å, none at 6.18 Å and all at 6.34 Å", "energy_meV_per_magnetic_atom": -0.1}, {"order": "spins opposed in none of the Np–Np pairs at 4.02 Å, all at 4.51 Å, all at 6.18 Å and none at 6.34 Å", "energy_meV_per_magnetic_atom": -0.1}, {"order": "spins opposed in half of the Np–Np pairs at 4.02 Å, all at 4.51 Å, half at 6.18 Å and none at 6.34 Å", "energy_meV_per_magnetic_atom": 0.0}, {"order": "parallel spins", "energy_meV_per_magnetic_atom": 0}, {"order": "spins opposed in all of the Np–Np pairs at 4.02 Å, all at 4.51 Å, none at 6.18 Å and none at 6.34 Å", "energy_meV_per_magnetic_atom": 0.2}]}, "ground_state": {"method": "r²SCAN+U", "program": "dft", "energy_above_hull_meV_per_atom": 19}, "notes_on_the_results": {"notes": ["By their coarse meshes of k-points, the list's energies can be several meV off.", "The lowest orders that were compared lie within 1 meV per magnetic atom of each other, so in this method the crystal would order only below about 10 K, if at all, unless other pairs of spins couple more strongly.", "The magnetic order is undecided, since the lowest states are too close to rank with confidence. One of them has opposed spins and no net moment, and the values are for another.", "No state is clearly lower than this one, of those found from 13 collinear starts. The list's distances and energies, per Np, are from rougher runs with fewer k-points, on the structure relaxed from parallel spins. With the full k-points, and relaxed only where that promised a gain, the best other state lies 0.1 meV per Np lower. That is so slight that parallel spins are shown by convention. The gap depends on the order: in r²SCAN+U and on the same k-points, another state, with opposed spins and no net moment, has a gap that is 0.16 eV wider. In the rougher runs, an opposed order at +0.2 meV per Np has a gap in r²SCAN+U that is 0.25 eV wider than parallel spins'. The list leaves out further states, from 0.0 up.", "The electrons with a U may settle in several states, and this is the lowest that a search found in this cell."]}}